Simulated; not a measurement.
{"formula": "TiCoAs", "space_group": "Pnma", "property": "dilute substitutional solute", "of": {"solute": "S"}, "method": {"name": "r²SCAN supercell, relaxed in a fixed cell and corrected for its strain", "program": "dft", "known_error": "In pure non-magnetic metals, plain r²SCAN missed 22 measured heats of solution by 0.13 eV on average and up to 0.5, 32 changes of volume by 0.6 Å³ and up to 3.8, with transition metals' the worst, and 18 bindings with a vacancy by 0.07 eV and up to 0.2, and all three heats at saturation were 0.3 to 0.7 eV too high; no compound was checked."}, "notes": ["One atom of S took the place of one of As or Ti or Co in a supercell of 48 atoms that repeats every 9.3 Å, and the atoms were relaxed in the fixed cell. Each of three unlike sites was calculated.", "The remaining notes are on the crystal's structure and ground state.", "r²SCAN puts the magnetic metals Cr, Fe and Co too low in energy beside many of their compounds, so one that has been made can seem unstable, most of all where that element is among its competing phases."], "structure": {"cell": {"a": 6.2, "b": 3.679, "c": 6.989}, "sites": [["Ti", "4c", 0.0242, 0.25, 0.1846], ["Co", "4c", 0.1362, 0.25, 0.5623], ["As", "4c", 0.2614, 0.25, 0.8803]], "relaxed_in": "r²SCAN", "starting_structure": "a calculated one from the Materials Cloud three-dimensional crystals database, as copied in the data set Massive Atomic Diversity"}, "values": {"replaces": "As", "heat_of_solution_from_its_element_eV": -1.65, "chemical_potential_of_the_replaced_atom_for_that_heat_from_its_element_eV": -1.48, "heat_of_solution_at_saturation_eV": 0.83, "change_of_volume_Å3_per_solute_atom": -4.5}, "ground_state": {"method": "r²SCAN", "program": "dft", "energy_above_hull_meV_per_atom": 95, "magnetic_order": "none"}, "notes_on_the_results": {"notes": ["Its heat of solution on As is −1.65 eV, counted from orthorhombic S₈ (space group Fddd), so dissolving it gives off heat. That is for the growth of the host that favours the solute most, with a chemical potential, counted from the element at 0 K, of −1.48 eV for As, in equilibrium with solid TiCo from the Materials Project. The heat would be 1.96 eV on Ti and 2.15 eV on Co, in the growth that favours each. So those differences needn't be site preferences. The S prefers the site of As to that of Co by 3.98 eV where the host is grown poorest in As, and the site of As to that of Ti by 2.55 eV where it is poorest in Ti or Co. At saturation the heat on As is 0.83 eV, with chemical potentials, counted from the elements at 0 K, of −1.74 eV for S and −0.73 eV for As, in equilibrium with elemental Co and solid TiS from the Materials Project. The higher the heat at saturation, the less dissolves.", "With the S on As, relaxing moves the nearest atoms: 4 Co by 0.09 Å inwards on average; 5 Ti by 0.04 Å inwards on average. The S stays on the site, and as nearest neighbours has 4 Co at 2.23 to 2.28 Å and 5 Ti at 2.52 to 2.61 Å. By the cell's stress and the host's bulk modulus, each atom of S would shrink the crystal by 4.5 Å³, or 34% of a mean atom's volume. For the fixed cell's strain, 0.01 eV has been taken off its energy there. This state has no moments, and no run started with one on the solute.", "On Ti the S would change the volume by +8.5 Å³, ends 0.90 Å off the site, and has 3 Co at 2.14 to 2.20 Å and 1 Ti at 2.51 Å. On Co it would change the volume by +10.7 Å³, ends 0.77 Å off the site, and has 1 As at 2.25 Å and 4 Ti at 2.45 to 2.49 Å.", "No site between the atoms was calculated. Each cell was relaxed again after the S had been pushed 0.3 Å off its place, so that no symmetry could hold it. That gained no more than 0.02 eV. A lower form may still have been missed. Zero-point motion and the entropy of vibrations are left out.", "The remaining notes are on the crystal's structure and ground state.", "The crystal lies 95 meV per atom above another structure of this formula, one built by analogy with a form of TiCoSb, in space group F-43m."]}, "run_times": {"this_property": ["Choice of a supercell: 2 s on 16 vCPUs (AMD EPYC).", "r²SCAN single point, 9 runs: from 7 s (12 atoms, 864 k-points) to 8.6 min (48 atoms, 6×6×6 k-mesh, spin-polarised) on 16 vCPUs, summing to 20 min.", "r²SCAN relaxation in a fixed cell, 10 runs (48 atoms, 3×3×3 k-mesh): from 29 s (5 steps) to 3.0 min (spin-polarised, 6 steps) on 16 vCPUs, summing to 14 min.", "Together these used 9.2 vCPU-hours.", "Its runs, timed or not, include those on the perfect crystal, but not any shared ones behind its elements' energies and its competing phases."]}}